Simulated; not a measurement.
{"formula": "C12H11Cl2N3Zn", "space_group": "P-1", "property": "refractive index and optical absorption", "method": {"name": "r²SCAN+rVV10 by independent particles, moved to HSE06's gap, without excitons, local fields, phonons or spin–orbit coupling", "program": "dft", "known_error": "In our tests on three crystals of molecules or rare-gas atoms the refractive index was 6 to 9% too high, partly because their relaxed cells are denser than the measured ones."}, "notes": ["Local fields, which are strong in a molecule or a molecular ion, would lower the index most along its bonds, and can halve the birefringence.", "The onsets rest on HSE06's gap, which is too narrow in such crystals, and leave out excitons, which lower a real edge and so take back much of that error, or reverse it. In our two tests, that gap lay 0.3 and 0.4 eV above the measured edge of absorption.", "Coordinates of k are in the reciprocal axes of the conventional cell."], "caution": "The crystal's structure or ground state is in some doubt; see the notes after the results.", "values": {"refractive_index_at_long_wavelengths": 2.05, "electronic_permittivity": 4.39, "refractive_index_at_589_nm": 2.89, "refractive_index_at_589_nm_by_polarisation": {"at 26° from a": 1.74, "at 43° from c": 1.95, "at 47° from c": 4.98}, "birefringence_at_long_wavelengths": 1.054, "birefringence_at_589_nm": 3.243, "abbe_number": null, "onset_of_direct_absorption_at_1_per_μm_eV": 2.12, "onset_above_band_gap_eV": 0.11, "onset_of_direct_absorption_at_10_per_μm_eV": 2.24, "direct_absorption_at_589_nm_per_μm": 0.57, "efficiency_of_an_ideal_solar_cell_0.5_μm_thick_by_direct_absorption_percent": 13.4}, "structure": {"cell": {"a": 7.183, "b": 8.918, "c": 10.09, "alpha": 85.18, "beta": 83.15, "gamma": 75.79}, "sites": [["Zn", "2i", 0.2231, 0.1121, 0.257], ["C", "2i", 0.0157, 0.6873, 0.2485], ["C", "2i", 0.0328, 0.2676, 0.986], ["C", "2i", 0.0481, 0.6367, 0.1171], ["C", "2i", 0.0937, 0.16, 0.7303], ["C", "2i", 0.1488, 0.1188, 0.9636], ["C", "2i", 0.1743, 0.0658, 0.8334], ["C", "2i", 0.3362, 0.8918, 0.066], ["C", "2i", 0.4031, 0.4099, 0.6981], ["C", "2i", 0.415, 0.8127, 0.1853], ["C", "2i", 0.4395, 0.8227, 0.4112], ["C", "2i", 0.4485, 0.3281, 0.5826], ["C", "2i", 0.4728, 0.3388, 0.8156], ["N", "2i", 0.0858, 0.593, 0.3519], ["N", "2i", 0.2304, 0.0321, 0.0718], ["N", "2i", 0.3732, 0.8919, 0.2982], ["H", "2i", 0.0056, 0.307, 0.087], ["H", "2i", 0.0739, 0.6352, 0.4434], ["H", "2i", 0.1382, 0.5221, 0.0986], ["H", "2i", 0.1122, 0.1177, 0.6307], ["H", "2i", 0.1735, 0.4877, 0.3339], ["H", "2i", 0.2578, 0.95, 0.812], ["H", "2i", 0.3147, 0.5275, 0.6961], ["H", "2i", 0.3705, 0.8297, 0.9747], ["H", "2i", 0.3993, 0.3781, 0.4878], ["H", "2i", 0.4008, 0.8892, 0.4997], ["H", "2i", 0.4422, 0.3979, 0.9082], ["Cl", "2i", 0.0543, 0.793, 0.6262], ["Cl", "2i", 0.4152, 0.279, 0.2375]], "relaxed_in": "r²SCAN+rVV10", "starting_structure": "a measured one from the Crystallography Open Database"}, "ground_state": {"method": "r²SCAN+rVV10", "program": "dft", "energy_above_hull_meV_per_atom": 186, "magnetic_order": "none"}, "notes_on_the_results": {"notes": ["Every transition is moved up by 0.53 eV, which makes the least direct gap 2.07 eV, as in HSE06. The band gap in HSE06 is 2.01 eV, and without phonons nothing is absorbed between the two.", "The transition across r²SCAN+rVV10's least direct gap, at the zone-boundary point k = (0, 0.5, 0.5), is forbidden or nearly so: its Kane energy 2|p|²/m is under 0.01 eV. The first transition at that point whose mean Kane energy is 1 eV or more lies 0.19 eV higher.", "Some polarisation reaches 1 per μm at 2.10 eV, and each has done so by 3.68 eV. But they don't all reach it at once until 3.91 eV.", "Up to 9 eV, the mean ε₂, smoothed by 0.1 eV, has 5 peaks, of which the lowest in energy and the most prominent are 16 at 2.4 eV, 2.2 at 4.4 eV, 2.2 at 6.3 eV and 2.2 at 7.3 eV.", "Light of 589 nm lies above the direct gap, so the index there is the real part of a complex one, which we haven't tested and which can change fast with the wavelength. The mean index doesn't rise from 656 nm to 486, where it is 2.46 and 1.22, so it has no Abbe number.", "The mean indices, the absorption, its onsets and the efficiency are from n and k averaged over the three principal polarisations, whose permittivities are the eigenvalues of the complex tensor. The electronic permittivity is the mean of those eigenvalues in the static limit, and so needn't be the mean index squared. At 589 nm the three polarisations have indices of 1.74, 1.95 and 4.98, and coefficients 4πk/λ of 0.28, 0.08 and 1.4 per μm. The onsets that are given for single polarisations are for linear ones, which needn't be these. Where the polarisations differ much, a real film or powder can be far from their mean, depending on its grains' size and orientation.", "Sunlight (AM1.5G) offers 14.3 mA/cm² above the band gap of 2.01 eV, of which a film 500 nm thick on a mirror, with no reflection at its front, absorbs 8.5 by direct transitions. With only the radiative loss of a perfect absorber with that gap, a film's efficiency would be 13.4%.", "At photon energies where a polarisation has a negative ε₁ and an ε₂ under 0.05, it reflects light and hardly absorbs it, so its k counts as zero in the absorption, the onsets and the efficiency. That holds for a uniform film, and for these smeared lines, which have no far tails. Lines with tails could absorb much of that light, and so could a film of very fine grains, unless all three ε₁ are negative. Counting that k would raise the efficiency from 13.4 to 18.9%. Part of the solar current comes from photon energies at which a polarisation has a negative ε₁, and a flat face would reflect over 90% of its light. Leaving those k out would lower the efficiency from 13.4 to 10.9%.", "The remaining notes are on the crystal's structure and ground state.", "Its volume ends 6% smaller than in the measured structure from which it began. The calculation leaves out thermal and zero-point expansion.", "In our tests on crystals of molecules, so narrow a gap in r²SCAN+rVV10 was typically 25 to 40% narrower than HSE06's, which may itself be too narrow."]}, "run_times": {"this_property": ["HSE06 single point with band energies (58 atoms, 18 k-points, bands at 6 k-points): 48 s on 32 vCPUs (Intel Xeon).", "r²SCAN+rVV10 single point with independent-particle optics (58 atoms, 36 k-points, 246 bands, k·p interpolation between the k-points): 25 s on 16 vCPUs (AMD EPYC).", "r²SCAN+rVV10 single point with independent-particle optics (58 atoms, 36 k-points, 1 k-point for the optics, 77 empty bands): 21 s on 16 vCPUs (AMD EPYC).", "Together these used 38 vCPU-minutes."]}}